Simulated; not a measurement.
{"material": "amorphous Sc₀.₆Zr₀.₄O₁.₂₄N₀.₃₁ on GaN", "family": "amorphous insulators on GaN and silicon carbide", "design": {"channel": "GaN", "host": "Sc", "guest": "Zr", "share": 0.4, "nitrogen": 0.2}, "what": "one cell of amorphous Sc₀.₆Zr₀.₄O₁.₂₄N₀.₃₁", "formula": "Sc25Zr17N13O52", "method": "Quenched from the melt with the learned potential PET-MAD, which also gave the vibrations, and relaxed with its cell in r²SCAN (our DFT code). The gap with vibrations is from one snapshot, so its difference from the gap at rest is noisy. A gap is at Γ. It passes over one filled level for every 20 anions, and up to as many empty ones that are spread over fewer than ten atoms. The optical permittivity is from r²SCAN in VASP.", "check_against_measurements": {"summary": "Barriers for holes were compared with 18 photoemission values from three groups, mostly of simple oxides on GaN. A change of insulator within one group's values was 0.63 eV off, against 1.03 eV for predicting no change, but among the metal oxides alone it was hardly better than predicting no change. Barriers for electrons failed the same check (1.6 eV off, no better than no change), and oxynitrides, the interface's own dipole and the other properties are unchecked.", "properties": {"barrier for holes": {"bar": "missed, with an error in a change of 0.63 eV, where 0.5 was allowed and predicting no change gives 1.03", "least_change_taken_as_resolved": "0.65 eV"}}, "failed": {"barrier for electrons": "an error in a change of 1.63 eV, against a bar of 0.50 and 1.60 for predicting no change"}}, "known_limit": "Against 12 measured cases on GaN and SiC, ten of this method's conduction edges were within about 0.8 eV, as often high as low. MgO's was about 3 eV too low, and that of an oxide of Al and Ti 1.5 eV too high. So a change in the barrier for electrons between insulators was no better than predicting none.", "caveats": ["By our own rule, a cell is partly crystallised if its cations' strongest Bragg peak is over half a perfect crystal's. Glassy ones have 0.15 to 0.4 of it, and some lie between.", "The hybrid's gaps of these glasses can miss those of real films by about 2 eV either way. Silica's is 9.9 eV against a measured 8.9 (Afanas'ev and Stesmans, 2000), and MgO's barriers on GaN are 2.3 eV for holes and 0.1 for electrons, against a measured 1.2 and 2.8 (Supardan and colleagues, 2019)."], "quench_ps": 13.8, "partly_crystallised": false, "density_g_cm3": 4.309, "optical_permittivity_zz": 4.808, "gap_ev": {"r2scan": 3.272, "hse06": 4.175, "dielectric_dependent_pbe0": 4.579, "dielectric_dependent_pbe0_with_vibrations": 4.402}, "cations": {"Sc": {"anions_around": 5.76, "median_bond_angstrom": 2.127}, "Zr": {"anions_around": 5.824, "median_bond_angstrom": 2.114}}, "largest_force_left_ev_angstrom": 0.061, "structure_from_learned_potential": {"lattice_angstrom": [[11.229, 0.0, 0.0], [0.0, 11.229, 0.0], [0.0, 0.0, 11.229]], "sites_fractional": [["O", 0.8437, 0.589, 0.0564], ["Zr", 0.9334, 0.1884, 0.8455], ["O", 0.2617, 0.3862, 0.8375], ["O", 0.1486, 0.293, 0.111], ["Sc", 0.4701, 0.1662, 0.1973], ["Sc", 0.4172, 0.6446, 0.5655], ["Sc", 0.4947, 0.3918, 0.04], ["Sc", 0.8949, 0.4227, 0.6764], ["Sc", 0.2914, 0.8592, 0.8574], ["Sc", 0.0848, 0.6628, 0.6683], ["N", 0.1699, 0.2966, 0.3719], ["O", 0.2668, 0.5934, 0.4656], ["O", 0.7936, 0.7986, 0.4648], ["O", 0.9315, 0.7363, 0.7173], ["O", 0.381, 0.2355, 0.0482], ["O", 0.2302, 0.9491, 0.6961], ["O", 0.3717, 0.0738, 0.4719], ["Sc", 0.1823, 0.1125, 0.7641], ["O", 0.0823, 0.7481, 0.5064], ["O", 0.4516, 0.8933, 0.7911], ["O", 0.6107, 0.0861, 0.8352], ["O", 0.556, 0.3005, 0.624], ["O", 0.0769, 0.234, 0.6798], ["Sc", 0.754, 0.7328, 0.0136], ["O", 0.4474, 0.5005, 0.1963], ["N", 0.3636, 0.1498, 0.7329], ["O", 0.5773, 0.0426, 0.5742], ["O", 0.5105, 0.3117, 0.8684], ["O", 0.9468, 0.3786, 0.8757], ["N", 0.8012, 0.5364, 0.5597], ["O", 0.304, 0.3627, 0.5558], ["O", 0.4891, 0.5083, 0.4478], ["Sc", 0.9222, 0.9371, 0.0921], ["Zr", 0.7759, 0.7081, 0.6199], ["Zr", 0.828, 0.4037, 0.0465], ["Zr", 0.7651, 0.1867, 0.2879], ["O", 0.6781, 0.3293, 0.42], ["N", 0.3059, 0.0661, 0.2145], ["O", 0.4345, 0.288, 0.3426], ["Zr", 0.6656, 0.2579, 0.7799], ["O", 0.542, 0.0568, 0.0722], ["Sc", 0.1688, 0.8979, 0.5292], ["Zr", 0.0191, 0.6518, 0.0467], ["O", 0.6944, 0.9045, 0.9828], ["O", 0.8286, 0.2258, 0.6954], ["O", 0.6552, 0.472, 0.9961], ["O", 0.5942, 0.732, 0.1293], ["Zr", 0.2163, 0.8696, 0.1762], ["Sc", 0.5333, 0.2009, 0.4728], ["N", 0.0598, 0.4941, 0.6618], ["Zr", 0.2274, 0.1233, 0.3756], ["Sc", 0.5799, 0.427, 0.2987], ["Sc", 0.8391, 0.4423, 0.4037], ["N", 0.7854, 0.0569, 0.1673], ["O", 0.9912, 0.5294, 0.3498], ["Sc", 0.6273, 0.894, 0.8203], ["Zr", 0.2127, 0.135, 0.0671], ["O", 0.8012, 0.8146, 0.1874], ["Sc", 0.697, 0.9637, 0.47], ["O", 0.0966, 0.062, 0.4902], ["O", 0.6722, 0.7079, 0.8455], ["Sc", 0.908, 0.894, 0.8068], ["Zr", 0.5851, 0.5519, 0.8424], ["O", 0.2447, 0.7135, 0.7528], ["N", 0.5953, 0.8617, 0.3431], ["O", 0.7546, 0.8923, 0.6999], ["Zr", 0.3011, 0.56, 0.8393], ["Sc", 0.4118, 0.8954, 0.3742], ["O", 0.1411, 0.5769, 0.9348], ["O", 0.2176, 0.9115, 0.3604], ["Sc", 0.7167, 0.0943, 0.999], ["O", 0.5959, 0.1025, 0.3293], ["N", 0.4433, 0.5285, 0.7146], ["O", 0.1036, 0.1906, 0.913], ["Sc", 0.4438, 0.1313, 0.9077], ["Sc", 0.3906, 0.3356, 0.7096], ["Zr", 0.1239, 0.6471, 0.3537], ["Sc", 0.64, 0.934, 0.171], ["Sc", 0.9489, 0.1461, 0.567], ["Sc", 0.111, 0.3873, 0.9463], ["O", 0.0939, 0.9962, 0.1109], ["O", 0.5999, 0.6671, 0.6005], ["N", 0.0887, 0.7417, 0.1958], ["Zr", 0.319, 0.4305, 0.3829], ["Sc", 0.6209, 0.4731, 0.575], ["O", 0.7111, 0.5484, 0.3085], ["N", 0.8706, 0.3312, 0.2269], ["Zr", 0.4131, 0.0026, 0.6443], ["N", 0.7714, 0.254, 0.9349], ["N", 0.4351, 0.5664, 0.9615], ["O", 0.2811, 0.0328, 0.927], ["O", 0.9399, 0.3252, 0.5096], ["Sc", 0.1215, 0.3595, 0.5629], ["O", 0.0116, 0.463, 0.083], ["O", 0.2038, 0.5087, 0.2593], ["O", 0.885, 0.0371, 0.9372], ["O", 0.8209, 0.0927, 0.4401], ["Zr", 0.0589, 0.3806, 0.2441], ["O", 0.9888, 0.0348, 0.729], ["O", 0.6043, 0.3, 0.166], ["Zr", 0.7161, 0.7278, 0.3152], ["Zr", 0.4324, 0.6666, 0.1198], ["O", 0.7013, 0.442, 0.7496], ["O", 0.3592, 0.7688, 0.2545], ["O", 0.3058, 0.7914, 0.0272], ["O", 0.3753, 0.833, 0.5355], ["N", 0.9345, 0.7967, 0.9699]]}, "structure_after_r2scan": {"lattice_angstrom": [[11.294, -0.037, -0.302], [-0.037, 11.143, -0.171], [-0.302, -0.171, 11.307]], "sites_fractional": [["O", 0.8358, 0.5967, 0.0952], ["Zr", 0.931, 0.1868, 0.8457], ["O", 0.2591, 0.3808, 0.8381], ["O", 0.1471, 0.2922, 0.1083], ["Sc", 0.4706, 0.1754, 0.1891], ["Sc", 0.4201, 0.6389, 0.5635], ["Sc", 0.4904, 0.4056, 0.0304], ["Sc", 0.9137, 0.4116, 0.6728], ["Sc", 0.2987, 0.8622, 0.8555], ["Sc", 0.082, 0.6664, 0.6558], ["N", 0.1648, 0.2913, 0.3626], ["O", 0.2688, 0.59, 0.4614], ["O", 0.7906, 0.7788, 0.476], ["O", 0.9345, 0.734, 0.7193], ["O", 0.3784, 0.2415, 0.0436], ["O", 0.2363, 0.9496, 0.6881], ["O", 0.3737, 0.0777, 0.4709], ["Sc", 0.1858, 0.1118, 0.7627], ["O", 0.0852, 0.7501, 0.4973], ["O", 0.4569, 0.8957, 0.792], ["O", 0.6148, 0.0908, 0.8372], ["O", 0.5527, 0.2949, 0.6223], ["O", 0.0882, 0.2293, 0.6681], ["Sc", 0.745, 0.7308, 0.0221], ["O", 0.4472, 0.5088, 0.1885], ["N", 0.3646, 0.1502, 0.7334], ["O", 0.5767, 0.0409, 0.5697], ["O", 0.5109, 0.3134, 0.8663], ["O", 0.9654, 0.3685, 0.8416], ["N", 0.8039, 0.5254, 0.5679], ["O", 0.3053, 0.3537, 0.5462], ["O", 0.4889, 0.5072, 0.4487], ["Sc", 0.9193, 0.9373, 0.0943], ["Zr", 0.7758, 0.6945, 0.629], ["Zr", 0.7957, 0.4088, 0.0757], ["Zr", 0.7732, 0.1826, 0.3082], ["O", 0.676, 0.3298, 0.4231], ["N", 0.3128, 0.0675, 0.2106], ["O", 0.4382, 0.2923, 0.335], ["Zr", 0.6674, 0.265, 0.7829], ["O", 0.5478, 0.0694, 0.0676], ["Sc", 0.1746, 0.8997, 0.5203], ["Zr", 0.0075, 0.6436, 0.05], ["O", 0.6936, 0.9087, 0.9952], ["O", 0.8245, 0.2206, 0.6958], ["O", 0.6467, 0.4918, 0.9897], ["O", 0.5967, 0.7369, 0.1387], ["Zr", 0.2184, 0.8697, 0.173], ["Sc", 0.5361, 0.1959, 0.4676], ["N", 0.073, 0.4937, 0.6497], ["Zr", 0.228, 0.1182, 0.3688], ["Sc", 0.5748, 0.4319, 0.2988], ["Sc", 0.8437, 0.4459, 0.4044], ["N", 0.7928, 0.066, 0.1734], ["O", 0.9936, 0.5285, 0.3496], ["Sc", 0.6321, 0.8984, 0.8272], ["Zr", 0.2138, 0.1347, 0.0626], ["O", 0.8049, 0.828, 0.1958], ["Sc", 0.7086, 0.9471, 0.5025], ["O", 0.0976, 0.0595, 0.4815], ["O", 0.6694, 0.7157, 0.8512], ["Sc", 0.9094, 0.8914, 0.8094], ["Zr", 0.5723, 0.5635, 0.828], ["O", 0.2249, 0.7184, 0.7654], ["N", 0.6042, 0.8684, 0.3524], ["O", 0.7514, 0.8898, 0.6985], ["Zr", 0.2844, 0.5585, 0.8376], ["Sc", 0.4224, 0.8972, 0.3774], ["O", 0.1387, 0.567, 0.9509], ["O", 0.2225, 0.9141, 0.3548], ["Sc", 0.7212, 0.103, 0.0045], ["O", 0.5986, 0.1111, 0.3135], ["N", 0.4187, 0.5313, 0.7122], ["O", 0.1036, 0.1851, 0.9096], ["Sc", 0.4477, 0.1366, 0.9081], ["Sc", 0.3868, 0.3354, 0.708], ["Zr", 0.1265, 0.6457, 0.3482], ["Sc", 0.6455, 0.9503, 0.1813], ["Sc", 0.9556, 0.1368, 0.5704], ["Sc", 0.1094, 0.3824, 0.9462], ["O", 0.0944, 0.9969, 0.1094], ["O", 0.5996, 0.6462, 0.627], ["N", 0.0927, 0.738, 0.1912], ["Zr", 0.3156, 0.4251, 0.3802], ["Sc", 0.6276, 0.459, 0.5712], ["O", 0.7097, 0.5498, 0.3157], ["N", 0.865, 0.3319, 0.2428], ["Zr", 0.4178, 0.0042, 0.6451], ["N", 0.7801, 0.2655, 0.9413], ["N", 0.4296, 0.5775, 0.9534], ["O", 0.2828, 0.0353, 0.9223], ["O", 0.9386, 0.3141, 0.5064], ["Sc", 0.1239, 0.3522, 0.5511], ["O", 0.9834, 0.4437, 0.0703], ["O", 0.1983, 0.502, 0.2546], ["O", 0.8796, 0.0348, 0.9371], ["O", 0.8195, 0.0764, 0.4524], ["Zr", 0.0534, 0.3776, 0.2362], ["O", 0.9888, 0.0317, 0.73], ["O", 0.6103, 0.3226, 0.1541], ["Zr", 0.7191, 0.7322, 0.3088], ["Zr", 0.4329, 0.6741, 0.1156], ["O", 0.6887, 0.4454, 0.7523], ["O", 0.3639, 0.772, 0.2537], ["O", 0.3088, 0.8016, 0.0271], ["O", 0.3822, 0.8321, 0.5335], ["N", 0.924, 0.7888, 0.9728]]}, "run_times": ["r²SCAN and HSE06 on the channel's crystal in our DFT code (4 atoms): 11 s on 16 vCPUs (Intel Xeon).", "melt, quench and vibrations of the glass with PET-MAD, 6 runs (107 atoms): 2,643 to 2,856 s each on 4 vCPUs (AMD EPYC).", "r²SCAN relaxation of the glass in our DFT code, 6 runs (107 atoms): 158 to 293 s each on 16 vCPUs (Intel Xeon).", "levels of the glass in our DFT code, once with HSE06 and twice with dielectric-dependent PBE0, 6 runs (107 atoms): 425 to 522 s each on 16 vCPUs (Intel Xeon).", "melt and quench of the insulator on the channel with PET-MAD, 10 runs (291 atoms): 739 to 2,515 s each on 16 vCPUs (AMD EPYC, Intel Xeon).", "r²SCAN relaxation of the stack in our DFT code, 10 runs (381 atoms): 373 to 883 s each on 16 vCPUs (Intel Xeon)."]}